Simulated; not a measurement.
{"formula": "CaF2", "space_group": "P4_2/mnm", "property": "phonon spectrum", "method": {"name": "harmonic phonons by finite displacements in r²SCAN", "program": "The DFT code for the forces and phonopy 4.13 for the interpolation, with our own scripts for the force constants and sums", "known_error": "In our tests of r²SCAN on insulators without moments, the highest optical frequency at Γ, without any longitudinal shift, was typically 1.3% from the measured one (91 crystals) and the entropy at 298 K 1.2% (62), with nine in ten within about 6 and 4%, but one soft polar mode was 30% too low."}, "notes": ["The force constants are from frozen waves at 10 distinct wavevectors, on a superlattice that is at least 14 Å across.", "The LO–TO splitting is from Born charges and ε∞ found by perturbation theory with r²SCAN.", "The optical frequencies at Γ are without the shift of the longitudinal modes.", "The sums over the modes are given whether or not the crystal survives to each temperature, and leave out anharmonicity and thermal expansion.", "An instability between the calculated wavevectors could be missed, as could a weak one to a uniform strain.", "The Debye temperature is that of a Debye spectrum with the same mean frequency, and can lie far from the usual one, which rests on the sound waves.", "The dispersion's lines are in the reciprocal axes of the conventional cell, and run from Γ up to the wave that doubles the primitive cell. A point with * is interpolated, which is least sure for the lowest branches, and can make a real mode imaginary. At ζ = 0 the longitudinal modes have their shift for that direction.", "The remaining notes are on the crystal's structure and ground state.", "The gap of a halide in r²SCAN is typically 25 to 35% too narrow, by our tests."], "structure": {"cell": {"a": 5.165, "c": 3.561}, "sites": [["Ca", "2a", 0, 0, 0], ["F", "4f", 0.3075, 0.3075, 0]], "relaxed_in": "r²SCAN", "starting_structure": "a calculated one from the Open Quantum Materials Database"}, "values": {"has_imaginary_modes": false, "highest_frequency_cm-1": 504, "optical_frequencies_at_gamma_cm-1": [40, 130, 140, 140, 208, 268, 268, 290, 290, 314, 327, 354, 354, 358, 435], "highest_longitudinal_frequency_at_gamma_cm-1": 504, "frequencies_at_zone_boundary_cm-1": {"A": [43, 43, 109, 109, 193, 193, 202, 202, 273, 273, 302, 302, 329, 329, 352, 352, 404, 404], "M": [46, 46, 89, 89, 118, 118, 137, 137, 269, 269, 320, 320, 342, 342, 360, 360, 422, 422], "R": [86, 86, 139, 139, 146, 146, 166, 166, 294, 294, 299, 299, 350, 350, 370, 370, 387, 387], "X": [86, 86, 91, 91, 143, 143, 189, 189, 253, 253, 268, 268, 321, 321, 360, 360, 471, 471], "Z": [102, 102, 139, 139, 151, 151, 178, 178, 283, 283, 298, 298, 335, 335, 350, 350, 420, 420]}, "dispersion_cm-1": {"(ζ, 0, 0)": {"ζ = 0": [0, 0, 0, 40, 130, 140, 183, 208, 268, 268, 290, 290, 314, 327, 354, 358, 435, 500], "ζ = 1/8*": [25, 40, 43, 46, 128, 141, 185, 202, 267, 267, 285, 288, 315, 327, 353, 359, 439, 498], "ζ = 1/4*": [49, 60, 72, 83, 120, 148, 187, 193, 267, 267, 270, 280, 317, 325, 354, 361, 448, 490], "ζ = 3/8*": [71, 75, 88, 107, 116, 164, 168, 199, 254, 266, 267, 267, 319, 324, 356, 361, 460, 481], "ζ = 1/2": [86, 86, 91, 91, 143, 143, 189, 189, 253, 253, 268, 268, 321, 321, 360, 360, 471, 471]}, "(ζ, ζ, 0)": {"ζ = 0": [0, 0, 0, 40, 130, 140, 183, 208, 268, 268, 290, 290, 314, 327, 354, 358, 435, 500], "ζ = 1/8*": [15, 35, 51, 77, 125, 138, 191, 197, 267, 267, 268, 300, 315, 326, 354, 359, 439, 494], "ζ = 1/4": [29, 62, 75, 111, 119, 131, 176, 183, 255, 268, 268, 318, 321, 324, 355, 360, 438, 477], "ζ = 3/8*": [41, 81, 95, 100, 102, 122, 137, 153, 269, 269, 308, 319, 321, 337, 358, 359, 428, 447], "ζ = 1/2": [46, 46, 89, 89, 118, 118, 137, 137, 269, 269, 320, 320, 342, 342, 360, 360, 422, 422]}, "(0, 0, ζ)": {"ζ = 0": [0, 0, 0, 40, 130, 140, 140, 208, 268, 268, 290, 290, 327, 354, 354, 358, 435, 504], "ζ = 1/8*": [34, 34, 52, 82, 134, 134, 163, 203, 265, 265, 288, 288, 328, 353, 353, 358, 430, 498], "ζ = 1/4*": [72, 72, 79, 123, 123, 160, 188, 229, 243, 243, 291, 291, 330, 352, 352, 356, 417, 478], "ζ = 3/8*": [102, 102, 109, 124, 124, 166, 207, 207, 230, 290, 296, 296, 321, 351, 351, 351, 409, 449], "ζ = 1/2": [102, 102, 139, 139, 151, 151, 178, 178, 283, 283, 298, 298, 335, 335, 350, 350, 420, 420]}}, "density_of_states": {"bin_width_cm-1": 40, "percent_of_modes": [0, 6, 14, 13, 9, 4, 10, 12, 16, 7, 6, 3, 1]}, "mean_frequency_cm-1": 244, "mean_frequency_by_element_cm-1": {"Ca": 236, "F": 248}, "debye_temperature_of_the_mean_frequency_K": 469, "widest_gap_cm-1": 0, "zero_point_energy_meV_per_atom": 45.5, "vibrational_free_energy_meV_per_atom": {"50 K": 45, "100 K": 43, "200 K": 29, "298 K": 7, "600 K": -103, "1000 K": -306}, "vibrational_entropy_J_per_K_mol_atoms": {"50 K": 2.1, "100 K": 7.3, "200 K": 17.9, "298 K": 26.1, "600 K": 42.3, "1000 K": 54.8}, "isochoric_heat_capacity_J_per_K_mol_atoms": {"50 K": 4.5, "100 K": 11.2, "200 K": 19.0, "298 K": 21.8, "600 K": 24.1, "1000 K": 24.6}, "isochoric_specific_heat_at_298_K_J_per_g_K": 0.839, "mean_on_site_force_constant_N_per_m": {"Ca": 161, "F": 85}, "rms_displacement_along_one_axis_at_298_K_Å": {"Ca": 0.102, "F": 0.137}, "rms_displacement_along_one_axis_at_0_K_Å": {"Ca": 0.05, "F": 0.071}, "rms_displacement_by_axis_at_298_K_Å": {"Ca": {"c": 0.084, "perpendicular to c": 0.11}, "F": {"c": 0.109, "perpendicular to c": 0.149}}}, "measured": ["Measured on CaF2 (fluorite, Fm-3m): Debye temperature 474 K (calorimetric).", "Measured on CaF2 (Fm-3m): Debye temperature 513.6 K (from elastic constants, ultrasonic elastic constants at low temperature).", "Measured on CaF2 (Fm-3m): Debye temperature 474 K (from Debye-type fit to thermal expansion).", "Measured on CaF2 (Fm-3m): heat capacity 67.03 J/(mol K), or 22.34 J/(K·mol of atoms).", "Measured on CaF2 (Fm-3m): heat capacity 22.9 J/(K·mol of atoms).", "Measured on CaF2 (fluorite, Fm-3m): heat capacity 68.7 J/(mol K), or 22.9 J/(K·mol of atoms) (298 K).", "Measured on CaF2 (fluorite, Fm-3m): highest zone-centre phonon 323 cm⁻¹ (single crystal, 300 K, Raman spectroscopy).", "Measured on CaF2 (fluorite, Fm-3m): highest zone-centre phonon 320 cm⁻¹ (Raman spectroscopy).", "Measured on CaF2 (Fm-3m): standard entropy 68.5 J/(mol K) (298 K).", "Measured on CaF2 (Fm-3m): standard entropy 68.5 J/(mol K), or 22.8 J/(K·mol of atoms) (298 K).", "Measured on CaF2 (fluorite, Fm-3m): standard entropy 68.9 J/(mol K) (298.15 K).", "Measured on CaF2 (Fm-3m): zone-centre LO phonon 460 cm⁻¹.", "Measured on CaF2 (fluorite, Fm-3m): zone-centre LO phonon 474 cm⁻¹ (300 K).", "Measured on CaF2 (Fm-3m): zone-centre LO phonon 463 cm⁻¹ (infrared absorption)."], "ground_state": {"method": "r²SCAN", "program": "dft", "energy_above_hull_meV_per_atom": 83, "magnetic_order": "none"}, "notes_on_the_results": {"notes": ["The zone's boundary is listed only where a wave doubles the cell. The softest mode there has 66% of its kinetic energy on F and 34% on Ca. F moves furthest.", "The spectrum has no gap wider than 6 cm⁻¹.", "The remaining notes are on the crystal's structure and ground state.", "The crystal's relaxation began in space group Pnnm with 6 atoms in the primitive cell, and ended within 0.03 Å of the higher symmetry of space group P4_2/mnm.", "The crystal lies 83 meV per atom above another structure of this formula, a measured one (COD 2300449) in space group Fm-3m."]}, "run_times": {"this_property": ["r²SCAN single point, 33 runs: from 6 s (6 atoms, 128 k-points) to 32 s (24 atoms, 32 k-points) on 4 vCPUs (AMD EPYC), summing to 11 min.", "r²SCAN DFPT permittivity and Born charges with their ground state (6 atoms, 120 k-points, further k-points of its own for the field's response): 16 s on 4 vCPUs (AMD EPYC).", "phonopy, phonon spectrum and thermal properties from given force constants (6 atoms): 2 s on 4 vCPUs (AMD EPYC).", "phonopy, phonon density of states from given force constants (6 atoms): 2 s on 4 vCPUs (AMD EPYC).", "phonopy, phonon dispersion from given force constants (6 atoms): 2 s on 4 vCPUs (AMD EPYC).", "Together these used 44 vCPU-minutes."]}}